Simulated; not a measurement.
{"formula": "Co14IrPt", "space_group": "P4/mmm", "property": "magnetic ground state among collinear orders", "method": {"name": "r²SCAN", "program": "dft", "known_error": "On metals of V to Ni other than oxides and halides in our tests, it told rightly whether a magnet has a net moment or is an antiferromagnet in 82 of 96, made strong magnets' net moments 14% too large on average, and gave moments to 13 of 22 that have no magnetic order. Its competing phases and elements may have used any of our builds. Put on one zero, their energies agreed within 0.13 meV per atom in nine of ten, but about one magnetic run in fifty ended in another state."}, "notes": ["The moments are spins alone, and a site's is that within a sphere whose radius is about 0.4 of its atom's shortest bond.", "A label such as Co1 counts that element's sites, in the structure's order.", "The values with spin–orbit coupling rest on a further run, with no atom moved and the spins started along c. All the others leave it out.", "Moments that are too large can reverse the polarisation's sign, as they do in iron.", "r²SCAN puts the magnetic metals Cr, Fe and Co too low in energy beside many of their compounds, so one that has been made can seem unstable, most of all where that element is among its competing phases.", "In our tests r²SCAN made most magnetic metals' net moments too large, a few by over half. A weak moment can be several times too large, and even a large one may not be real.", "The magnetic orders were compared without spin–orbit coupling, which is strong on Ir, and can change which is lowest."], "caution": "Some of these results are doubtful; see the notes after them.", "values": {"magnetic_order": "ferromagnetic", "kind_of_order_is_decided_in_this_method": true, "net_moment_μB_per_formula_unit": 27.97, "magnetisation_T": 1.77, "site_moments_μB": {"Co1": 1.92, "Co2": 1.94, "Co3": 2.09, "Co4": 2.0, "Co5": 2.04, "Ir": 0.76, "Pt": 0.39}, "spin_polarisation_at_fermi_level_percent": -61, "with_spin_orbit": {"sizes_of_spin_moments_μB": {"Co": {"from": 1.91, "to": 2.06}, "Ir": 0.74, "Pt": 0.39}, "net_spin_moment_μB_per_formula_unit": 27.61}, "without_it_on_the_same_k_points": {"sizes_of_spin_moments_μB": {"Co": {"from": 1.91, "to": 2.07}, "Ir": 0.76, "Pt": 0.39}, "net_spin_moment_μB_per_formula_unit": 27.68}, "list_of_orders": [{"order": "parallel spins", "energy_meV_per_magnetic_atom": 0}, {"order": "spins opposed in none of the Co1–Co5 pairs at 2.47 Å, all of the Co4–Co5 pairs at 2.48 Å and none of the Co3–Ir pairs at 2.54 Å", "energy_meV_per_magnetic_atom": 143}, {"order": "spins opposed in half of the Co1–Co5 pairs at 2.47 Å, half of the Co4–Co5 pairs at 2.48 Å and none of the Co3–Ir pairs at 2.54 Å (0.2 μB on Ir)", "energy_meV_per_magnetic_atom": 210}, {"order": "spins opposed in all of the Co1–Co5 pairs at 2.47 Å, all of the Co4–Co5 pairs at 2.48 Å and none of the Co3–Ir pairs at 2.54 Å", "energy_meV_per_magnetic_atom": 266}]}, "structure": {"cell": {"a": 5.072, "c": 7.14}, "sites": [["Co", "1a", 0, 0, 0], ["Co", "1c", 0.5, 0.5, 0], ["Co", "2e", 0, 0.5, 0.5], ["Co", "2f", 0, 0.5, 0], ["Co", "8r", 0.2492, 0.2492, 0.2393], ["Ir", "1b", 0, 0, 0.5], ["Pt", "1d", 0.5, 0.5, 0.5]], "relaxed_in": "r²SCAN", "starting_structure": "a calculated one from the Alexandria database"}, "ground_state": {"method": "r²SCAN", "program": "dft", "energy_above_hull_meV_per_atom": 25}, "notes_on_the_results": {"notes": ["By their coarse meshes of k-points, the list's energies can be several meV off.", "The polarisation is averaged over about 0.1 eV, and is negative since it favours the minority spin.", "This is the lowest state found from 28 collinear starts. The list's distances and energies, per Co, are from rougher runs with fewer k-points, on the structure relaxed from parallel spins. The list leaves out further states, from +226 up."]}}